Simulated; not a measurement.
{"material": "PtGe on CdTe(110)", "family": "semiconductors under one contact", "design": {"semiconductor": "CdTe", "face": "(110)", "contact": "PtGe"}, "name": "PtGe on CdTe(110)", "semiconductor": "CdTe", "semiconductor_face": "(110)", "contact": "PtGe", "contact_structure": "MnP type", "contact_space_group": "Pnma", "spin": "none, so any magnetic order is left out", "terminating_element": null, "segregated_element": null, "method": "Periodic cells of alternating semiconductor and contact, each with two interfaces and its own orientation of the contact, which takes the strain. The learned potential PET-MAD chose each cell's endings and arrangement. Our DFT code then relaxed all but the semiconductor's middle in r²SCAN (PAW, 480 eV). A barrier joins r²SCAN's Fermi level to the bulk's HSE06 band edges through the electrostatic potential in that middle, with spin–orbit coupling in the valence edge. It and the interface energy are means of the cell's two interfaces. The interface energy is against the bulk semiconductor and the strained contact, whose strain energy is the learned potential's, at the chemical potentials given, which are in the middle of any range that is left free, and against the pure element for any added atoms. That with no reservoir has each cell at the potentials that favour it least, of those that the two crystals allow. A relaxation has settled once its forces are under 0.12 eV/Å and the next step promises under 0.03 eV, or once they are under 0.35 eV/Å and two steps have gained under 0.03 eV.", "check_against_measurements": {"summary": "The calculated electron barriers were compared with 84 published values, for cleanly laid metals and a few silicides on 16 semiconductors, and their difference between two semiconductors under one contact was 0.42 eV off (root mean square), or 0.38 eV without two partly finished cases. Diamond, SiC, GaN and ZnO were then set aside, as their barriers had been 0.6 to 1.2 eV off in separate checks of changing the contact, and on the other eleven it was 0.30 eV off, against 0.58 eV for predicting none, with barriers that were 0.16 eV too low on average, and nearly 0.4 eV on ZnS, ZnTe and CdTe. The difference between two contacts on one III–V crystal was worse than predicting none, and so was that between two nitrides or other such compounds on Si or Ge. On Ge, counting a later comparison, six of the seven contacts that were calculated under 0.35 eV measure 0.49 to 0.60. The ordered alloys, InAs, GaSb, AlSb, AlP, BP, BAs, BeTe, CdSe, the polar faces of CdS, compound contacts on any of these but Si and Ge, hole barriers, interface energies and the effect of changing the face are unchecked.", "properties": {"electron barrier": {"bar": "missed, with an error in a change of 0.42 eV, against a bar of 0.40 and 1.50 for predicting no change, once two partly finished cases are counted", "least_change_taken_as_resolved": "0.45 eV"}}, "failed": {"a barrier's change between two contacts on one III–V crystal": "an error in a change of 0.22 eV, against a bar of 0.40 and 0.17 for predicting no change", "a barrier's change between two nitrides or other such compounds on Si or Ge": "an error in a change of 0.36 eV, against a bar of 0.40 and 0.26 for predicting no change"}}, "notes": ["every interface is clean and at 0 K; the search lets the outer 3 to 4 Å of each crystal mix, which for a reactive metal can take up most or all of the contact, as that may be only 11 Å thick", "the search is short and can miss the lowest arrangement, and the barriers have no image lowering or band bending", "the k-mesh is shifted to leave out the zone's centre, so states at a band's very edge aren't sampled; a negative barrier means that the Fermi level lies in the band, and its size is rough", "VASP supplied the band edges' small steps from the k-mesh to the true extrema, and the spin–orbit shift"], "electron_barrier_eV": 0.35, "hole_barrier_eV": 0.89, "hse06_band_gap_eV": 1.24, "interface_energy_J_per_m2": 0.77, "interface_energy_with_no_reservoir_J_per_m2": 0.91, "values_are": "means over the cells", "cells_without_a_result": 0, "barrier_standard_error_eV": 0.08, "barrier_standard_error_is": "from the 0.14 eV by which such a contact's cells usually scatter", "chemical_potentials_against_the_elements_eV": {"Cd": -0.57, "Te": -0.57, "Pt": -0.47, "Ge": -0.47}, "cells": [{"contact_face": "(101)", "contact_strains_percent": [2.0, -4.5], "area_angstrom2": 91.3, "formula": "Cd39Ge36Pt36Te39", "electron_barrier_eV": 0.39, "hole_barrier_eV": 0.86, "interface_energy_J_per_m2": 0.69, "rough_electron_barriers_at_the_semiconductors_upper_and_lower_faces_from_the_field_in_its_middle_eV": [0.44, 0.33], "k_mesh": [4, 2, 1], "largest_force_eV_per_angstrom": 0.101, "relaxation_settled": true, "thickest_mixed_layer_angstrom": 0.0, "contact_atoms": 72, "contact_atoms_over_3.6_angstrom_from_the_semiconductors": 47, "structure_from_the_learned_potential": {"lattice_angstrom": [[4.639, 6.561, 0.0], [-9.278, 6.561, 0.0], [6.582, -0.33, 43.208]], "species": ["Pt", "Pt", "Pt", "Pt", "Pt", "Pt", "Ge", "Ge", "Ge", "Ge", "Ge", "Ge", "Ge", "Ge", "Ge", "Pt", "Pt", "Pt", "Pt", "Pt", "Pt", "Ge", "Ge", "Ge", "Cd", "Cd", "Te", "Te", "Cd", "Te", "Te", "Cd", "Te", "Te", "Cd", "Cd", "Cd", "Te", "Te", "Cd", "Te", "Cd", "Te", "Te", "Te", "Cd", "Cd", "Cd", "Te", "Te", "Te", "Cd", "Cd", "Cd", "Te", "Te", "Te", "Cd", "Cd", "Cd", "Te", "Te", "Te", "Cd", "Cd", "Cd", "Te", "Te", "Te", "Cd", "Cd", "Cd", "Te", "Te", "Te", "Cd", "Cd", "Cd", "Te", "Te", "Te", "Cd", "Cd", "Cd", "Cd", "Cd", "Te", "Te", "Te", "Cd", "Te", "Cd", "Cd", "Te", "Cd", "Te", "Te", "Cd", "Te", "Cd", "Te", "Cd", "Ge", "Ge", "Pt", "Pt", "Pt", "Pt", "Ge", "Pt", "Pt", "Ge", "Ge", "Ge", "Ge", "Ge", "Ge", "Ge", "Ge", "Ge", "Pt", "Pt", "Pt", "Pt", "Pt", "Pt", "Pt", "Pt", "Pt", "Pt", "Pt", "Pt", "Ge", "Ge", "Ge", "Ge", "Ge", "Ge", "Ge", "Ge", "Ge", "Ge", "Ge", "Ge", "Pt", "Pt", "Pt", "Pt", "Pt", "Pt"], "cartesian_positions_angstrom": [[-4.802, 8.397, -18.793], [-1.674, 6.242, -18.74], [-8.572, 6.286, -18.759], [1.437, 4.057, -18.725], [-2.392, 1.933, -18.703], [-5.544, 4.137, -18.646], [-5.353, 10.822, -18.55], [-2.325, 8.646, -18.55], [0.811, 6.479, -18.484], [-7.205, 8.223, -17.883], [-0.998, 3.855, -17.804], [-4.178, 6.107, -17.785], [-0.726, 0.964, -16.848], [-3.846, 3.191, -16.812], [-6.961, 5.358, -16.718], [-1.679, 9.463, -16.289], [-4.78, 11.688, -16.265], [-2.479, 5.144, -16.258], [1.384, 7.353, -16.199], [0.681, 2.947, -16.195], [-5.567, 7.363, -16.149], [2.056, 4.953, -16.099], [-1.022, 7.041, -16.048], [-4.199, 9.382, -15.726], [-1.234, 3.749, -14.321], [-3.982, 6.108, -14.229], [-7.302, 8.232, -14.192], [-2.287, 8.705, -13.79], [-4.787, 12.826, -13.792], [2.068, 7.849, -13.593], [-0.035, 4.887, -11.824], [2.253, 3.216, -11.71], [-4.482, 5.163, -11.607], [-4.701, 11.401, -11.385], [-2.174, 10.204, -11.37], [-2.348, 3.304, -11.348], [-0.047, 6.428, -9.396], [-7.002, 8.214, -9.32], [-2.207, 8.279, -9.287], [-0.026, 0.014, -9.151], [2.246, 8.12, -9.18], [-4.584, 6.765, -9.242], [-4.619, 4.992, -7.003], [-4.633, 11.43, -6.906], [-0.017, 4.912, -6.988], [-2.257, 9.865, -6.922], [-6.981, 9.827, -6.965], [-2.346, 3.299, -6.923], [-2.32, 8.201, -4.639], [-6.959, 8.201, -4.639], [-2.32, 1.64, -4.639], [-4.639, 6.561, -4.639], [-9.278, 6.561, -4.639], [0.0, 6.561, -4.639], [-4.639, 4.92, -2.32], [-4.639, 11.481, -2.32], [0.0, 4.92, -2.32], [-2.32, 9.841, -2.32], [-6.959, 9.841, -2.32], [-2.32, 3.28, -2.32], [-2.32, 8.201, 0.0], [-6.959, 8.201, 0.0], [-2.32, 1.64, 0.0], [-4.639, 6.561, 0.0], [-9.278, 6.561, 0.0], [0.0, 6.561, 0.0], [-4.639, 4.92, 2.32], [-4.639, 11.481, 2.32], [0.0, 4.92, 2.32], [-2.32, 9.841, 2.32], [-6.959, 9.841, 2.32], [-2.32, 3.28, 2.32], [-2.32, 8.201, 4.639], [-6.959, 8.201, 4.639], [-2.32, 1.64, 4.639], [-4.639, 6.561, 4.639], [-9.278, 6.561, 4.639], [0.0, 6.561, 4.639], [-4.621, 4.97, 6.993], [-4.634, 11.47, 6.926], [-0.026, 4.873, 6.948], [-2.28, 9.874, 6.922], [-6.956, 9.838, 6.961], [-2.362, 3.257, 6.968], [-0.012, 0.101, 9.151], [-4.544, 6.634, 9.307], [2.217, 8.133, 9.264], [-2.236, 8.258, 9.249], [-6.922, 8.202, 9.29], [-0.061, 6.441, 9.314], [-4.604, 11.479, 11.387], [-2.205, 10.026, 11.472], [2.344, 3.337, 11.567], [-0.158, 4.666, 11.568], [-2.556, 3.121, 11.657], [-4.556, 5.128, 11.721], [1.984, 7.532, 13.592], [-4.551, 12.992, 13.709], [-1.895, 8.442, 13.715], [-3.918, 6.523, 14.144], [-7.206, 8.593, 14.151], [-0.313, 5.507, 14.266], [-3.759, 3.535, 15.95], [-6.862, 5.533, 16.032], [0.652, 3.344, 16.077], [-1.535, 9.727, 16.063], [-5.548, 7.59, 16.089], [-2.282, 5.405, 16.156], [-0.698, 1.285, 16.206], [1.452, 7.705, 16.216], [-4.664, 12.01, 16.278], [-4.102, 9.585, 16.608], [2.146, 5.231, 16.703], [-0.991, 7.372, 16.906], [-3.837, 6.702, 17.665], [-6.927, 8.897, 17.76], [-0.671, 4.504, 17.788], [-5.669, 4.072, 18.365], [-2.555, 1.948, 18.51], [-8.755, 6.242, 18.572], [-2.511, 8.656, 18.605], [-5.567, 10.794, 18.679], [0.719, 6.453, 18.661], [-6.286, 6.492, 18.66], [-3.203, 4.342, 18.657], [-0.044, 2.124, 18.707], [-2.958, 11.157, 20.277], [3.215, 6.798, 20.304], [0.1, 9.007, 20.255], [-3.789, 6.749, 20.287], [-6.866, 8.928, 20.348], [-0.683, 4.581, 20.315], [-4.384, 9.165, 20.368], [1.808, 4.795, 20.389], [-1.304, 7.005, 20.332], [-6.227, 6.554, 21.178], [-0.038, 2.181, 21.213], [-3.148, 4.388, 21.17], [-1.32, 10.226, 21.97], [-4.416, 12.394, 21.972], [1.753, 8.033, 21.941], [-3.183, 7.597, 22.753], [-6.266, 9.776, 22.812], [-0.083, 5.416, 22.765], [-3.772, 10.022, 22.818], [2.391, 5.618, 22.848], [-0.704, 7.85, 22.772], [-4.587, 5.609, 22.878], [-7.673, 7.787, 22.889], [-1.503, 3.426, 22.854]]}, "structure_relaxed_in_r2scan": {"lattice_angstrom": [[4.639, 6.561, 0.0], [-9.278, 6.561, 0.0], [6.595, -0.309, 43.211]], "species": ["Pt", "Pt", "Pt", "Pt", "Pt", "Pt", "Ge", "Ge", "Ge", "Ge", "Ge", "Ge", "Ge", "Ge", "Ge", "Pt", "Pt", "Pt", "Pt", "Pt", "Pt", "Ge", "Ge", "Ge", "Cd", "Cd", "Te", "Te", "Cd", "Te", "Te", "Cd", "Te", "Te", "Cd", "Cd", "Cd", "Te", "Te", "Cd", "Te", "Cd", "Te", "Te", "Te", "Cd", "Cd", "Cd", "Te", "Te", "Te", "Cd", "Cd", "Cd", "Te", "Te", "Te", "Cd", "Cd", "Cd", "Te", "Te", "Te", "Cd", "Cd", "Cd", "Te", "Te", "Te", "Cd", "Cd", "Cd", "Te", "Te", "Te", "Cd", "Cd", "Cd", "Te", "Te", "Te", "Cd", "Cd", "Cd", "Cd", "Cd", "Te", "Te", "Te", "Cd", "Te", "Cd", "Cd", "Te", "Cd", "Te", "Te", "Cd", "Te", "Cd", "Te", "Cd", "Ge", "Ge", "Pt", "Pt", "Pt", "Pt", "Ge", "Pt", "Pt", "Ge", "Ge", "Ge", "Ge", "Ge", "Ge", "Ge", "Ge", "Ge", "Pt", "Pt", "Pt", "Pt", "Pt", "Pt", "Pt", "Pt", "Pt", "Pt", "Pt", "Pt", "Ge", "Ge", "Ge", "Ge", "Ge", "Ge", "Ge", "Ge", "Ge", "Ge", "Ge", "Ge", "Pt", "Pt", "Pt", "Pt", "Pt", "Pt"], "cartesian_positions_angstrom": [[-4.817, 8.367, -18.8], [-1.675, 6.2, -18.788], [-8.601, 6.242, -18.762], [1.395, 4.024, -18.759], [-2.395, 1.868, -18.684], [-5.592, 4.071, -18.627], [-5.382, 10.79, -18.533], [-2.345, 8.595, -18.494], [0.794, 6.456, -18.476], [-7.228, 8.173, -17.888], [-1.029, 3.824, -17.813], [-4.206, 6.049, -17.786], [-0.69, 0.974, -16.848], [-3.848, 3.186, -16.824], [-6.951, 5.355, -16.685], [-1.683, 9.426, -16.223], [-4.787, 11.694, -16.271], [-2.471, 5.148, -16.284], [1.396, 7.336, -16.184], [0.725, 2.955, -16.215], [-5.558, 7.386, -16.155], [2.058, 4.958, -16.092], [-1.01, 7.018, -16.053], [-4.2, 9.39, -15.748], [-1.222, 3.747, -14.359], [-3.905, 6.134, -14.231], [-7.26, 8.271, -14.212], [-2.358, 8.711, -13.725], [-4.761, 12.84, -13.826], [2.077, 7.869, -13.58], [-0.038, 4.907, -11.811], [2.266, 3.273, -11.712], [-4.487, 5.19, -11.605], [-4.687, 11.45, -11.385], [-2.169, 10.223, -11.361], [-2.354, 3.31, -11.384], [-0.037, 6.436, -9.398], [-6.994, 8.234, -9.33], [-2.205, 8.288, -9.275], [-0.028, 0.042, -9.16], [2.245, 8.146, -9.188], [-4.583, 6.769, -9.242], [-4.622, 5.0, -6.998], [-4.633, 11.448, -6.912], [-0.017, 4.919, -6.982], [-2.265, 9.87, -6.928], [-6.978, 9.834, -6.975], [-2.347, 3.304, -6.931], [-2.32, 8.201, -4.639], [-6.959, 8.201, -4.639], [-2.32, 1.64, -4.639], [-4.639, 6.561, -4.639], [-9.278, 6.561, -4.639], [0.0, 6.561, -4.639], [-4.639, 4.92, -2.32], [-4.639, 11.481, -2.32], [0.0, 4.92, -2.32], [-2.32, 9.841, -2.32], [-6.959, 9.841, -2.32], [-2.32, 3.28, -2.32], [-2.32, 8.201, 0.0], [-6.959, 8.201, 0.0], [-2.32, 1.64, 0.0], [-4.639, 6.561, 0.0], [-9.278, 6.561, 0.0], [0.0, 6.561, 0.0], [-4.639, 4.92, 2.32], [-4.639, 11.481, 2.32], [0.0, 4.92, 2.32], [-2.32, 9.841, 2.32], [-6.959, 9.841, 2.32], [-2.32, 3.28, 2.32], [-2.32, 8.201, 4.639], [-6.959, 8.201, 4.639], [-2.32, 1.64, 4.639], [-4.639, 6.561, 4.639], [-9.278, 6.561, 4.639], [0.0, 6.561, 4.639], [-4.626, 4.969, 6.984], [-4.638, 11.476, 6.926], [-0.028, 4.881, 6.952], [-2.288, 9.871, 6.932], [-6.962, 9.838, 6.971], [-2.363, 3.256, 6.977], [-0.033, 0.103, 9.158], [-4.555, 6.641, 9.294], [2.21, 8.149, 9.276], [-2.24, 8.258, 9.25], [-6.937, 8.205, 9.301], [-0.059, 6.442, 9.331], [-4.618, 11.469, 11.374], [-2.209, 10.037, 11.471], [2.324, 3.354, 11.581], [-0.183, 4.655, 11.57], [-2.591, 3.122, 11.698], [-4.575, 5.149, 11.699], [1.957, 7.496, 13.541], [-4.58, 12.973, 13.71], [-1.957, 8.45, 13.708], [-3.91, 6.461, 14.172], [-7.222, 8.578, 14.172], [-0.352, 5.453, 14.307], [-3.776, 3.522, 15.841], [-6.845, 5.519, 16.008], [0.688, 3.285, 16.112], [-1.542, 9.722, 16.05], [-5.584, 7.58, 16.099], [-2.328, 5.378, 16.18], [-0.695, 1.274, 16.233], [1.457, 7.708, 16.178], [-4.646, 11.996, 16.26], [-4.125, 9.563, 16.652], [2.14, 5.223, 16.717], [-0.989, 7.351, 16.866], [-3.833, 6.712, 17.68], [-6.88, 8.931, 17.782], [-0.659, 4.542, 17.776], [-5.632, 4.075, 18.369], [-2.563, 1.986, 18.47], [-8.739, 6.278, 18.548], [-2.473, 8.681, 18.57], [-5.544, 10.852, 18.698], [0.758, 6.477, 18.634], [-6.269, 6.496, 18.683], [-3.175, 4.375, 18.722], [-0.053, 2.158, 18.708], [-2.981, 11.152, 20.263], [3.209, 6.781, 20.28], [0.096, 8.975, 20.246], [-3.782, 6.774, 20.274], [-6.87, 8.93, 20.33], [-0.667, 4.599, 20.287], [-4.383, 9.178, 20.37], [1.813, 4.8, 20.415], [-1.302, 7.005, 20.334], [-6.233, 6.545, 21.195], [-0.054, 2.18, 21.222], [-3.147, 4.369, 21.206], [-1.312, 10.242, 21.938], [-4.409, 12.42, 21.947], [1.776, 8.043, 21.93], [-3.183, 7.595, 22.74], [-6.257, 9.784, 22.823], [-0.077, 5.419, 22.759], [-3.771, 10.015, 22.837], [2.395, 5.615, 22.89], [-0.704, 7.846, 22.795], [-4.577, 5.618, 22.89], [-7.655, 7.825, 22.9], [-1.473, 3.444, 22.875]]}}, {"contact_face": "(111)", "contact_strains_percent": [2.0, -5.2], "area_angstrom2": 91.3, "formula": "Cd36Ge32Pt36Te36", "electron_barrier_eV": 0.4, "hole_barrier_eV": 0.85, "interface_energy_J_per_m2": 0.76, "rough_electron_barriers_at_the_semiconductors_upper_and_lower_faces_from_the_field_in_its_middle_eV": [0.32, 0.47], "k_mesh": [4, 2, 1], "largest_force_eV_per_angstrom": 0.114, "relaxation_settled": true, "thickest_mixed_layer_angstrom": 0.0, "contact_atoms": 68, "contact_atoms_over_3.6_angstrom_from_the_semiconductors": 41, "structure_from_the_learned_potential": {"lattice_angstrom": [[-4.639, 6.561, 0.0], [-9.278, -6.561, 0.0], [-4.331, -2.247, 40.205]], "species": ["Pt", "Pt", "Pt", "Pt", "Ge", "Ge", "Ge", "Ge", "Pt", "Pt", "Pt", "Ge", "Pt", "Ge", "Ge", "Ge", "Pt", "Pt", "Pt", "Pt", "Cd", "Cd", "Cd", "Te", "Te", "Te", "Te", "Te", "Te", "Cd", "Cd", "Cd", "Cd", "Te", "Cd", "Cd", "Te", "Te", "Te", "Te", "Te", "Cd", "Cd", "Cd", "Te", "Te", "Te", "Cd", "Cd", "Cd", "Te", "Te", "Te", "Cd", "Cd", "Cd", "Te", "Te", "Te", "Cd", "Cd", "Cd", "Te", "Te", "Te", "Cd", "Cd", "Cd", "Te", "Te", "Te", "Cd", "Cd", "Cd", "Te", "Te", "Te", "Cd", "Cd", "Cd", "Cd", "Te", "Cd", "Te", "Cd", "Te", "Te", "Te", "Te", "Cd", "Cd", "Cd", "Pt", "Pt", "Pt", "Pt", "Ge", "Ge", "Pt", "Pt", "Ge", "Pt", "Ge", "Pt", "Ge", "Ge", "Ge", "Ge", "Pt", "Pt", "Pt", "Pt", "Ge", "Ge", "Pt", "Pt", "Ge", "Ge", "Ge", "Ge", "Pt", "Pt", "Ge", "Ge", "Pt", "Pt", "Pt", "Pt", "Ge", "Ge", "Pt", "Pt", "Ge", "Ge", "Ge", "Ge", "Pt", "Pt", "Ge", "Ge"], "cartesian_positions_angstrom": [[-4.126, 3.73, -18.627], [-6.437, -2.865, -18.571], [-7.002, 3.473, -18.322], [-9.326, -3.09, -18.262], [-0.792, 0.978, -17.479], [-7.696, 0.935, -17.409], [-4.081, 1.666, -17.108], [-10.994, 1.602, -17.117], [-2.884, -0.536, -17.185], [-9.807, -0.571, -17.059], [-12.892, -0.611, -16.822], [-11.392, -2.523, -16.796], [-5.798, -0.646, -16.796], [-4.372, -2.611, -16.758], [-7.859, -2.029, -16.351], [-5.654, 4.559, -16.332], [-8.375, -4.418, -15.923], [-6.116, 2.15, -15.923], [-2.1, 1.962, -15.685], [-9.102, 1.864, -15.534], [-4.754, -0.108, -14.277], [-9.489, -0.583, -14.223], [-13.622, -0.142, -14.15], [-6.709, -4.703, -13.812], [-7.166, 1.527, -13.55], [-2.256, 1.046, -13.26], [-4.512, 4.888, -11.704], [-4.704, -1.508, -11.683], [-9.356, -1.688, -11.658], [-6.988, 3.516, -11.52], [-6.943, -3.148, -11.427], [-2.32, 3.167, -11.394], [-4.612, 6.493, -9.348], [-6.968, 1.725, -9.289], [-4.676, 0.046, -9.302], [-9.265, 0.071, -9.361], [-11.62, 1.641, -9.249], [-2.288, 1.559, -9.097], [-4.659, -1.616, -6.982], [-4.635, 4.921, -6.972], [-9.264, -1.585, -7.016], [-11.569, -3.225, -6.894], [-6.966, -3.258, -6.927], [-6.977, 3.305, -6.928], [-2.32, 1.64, -4.639], [-6.959, -4.92, -4.639], [-6.959, 1.64, -4.639], [-9.278, 0.0, -4.639], [-4.639, 0.0, -4.639], [-4.639, 6.561, -4.639], [-9.278, -1.64, -2.32], [-4.639, -1.64, -2.32], [-4.639, 4.92, -2.32], [-6.959, 3.28, -2.32], [-2.32, 3.28, -2.32], [-6.959, -3.28, -2.32], [-6.959, 1.64, 0.0], [-2.32, 1.64, 0.0], [-6.959, -4.92, 0.0], [0.0, 0.0, 0.0], [-9.278, 0.0, 0.0], [-4.639, 0.0, 0.0], [-4.639, 4.92, 2.32], [-9.278, -1.64, 2.32], [-4.639, -1.64, 2.32], [-6.959, -3.28, 2.32], [-6.959, 3.28, 2.32], [-2.32, 3.28, 2.32], [-6.959, -4.92, 4.639], [-6.959, 1.64, 4.639], [-2.32, 1.64, 4.639], [-4.639, 0.0, 4.639], [0.0, 0.0, 4.639], [-9.278, 0.0, 4.639], [-4.623, -1.696, 6.867], [-4.602, 4.897, 6.946], [-9.338, -1.656, 6.946], [-11.613, -3.362, 7.049], [-6.992, -3.21, 6.9], [-6.916, 3.303, 6.938], [-9.3, 0.14, 9.117], [-7.021, -4.853, 9.204], [-4.635, -0.13, 9.19], [-6.879, 1.616, 9.246], [-4.612, 6.506, 9.277], [-2.334, 1.504, 9.425], [-4.806, -1.958, 11.352], [-4.021, 4.936, 11.54], [-9.437, -1.16, 11.67], [-7.578, 2.153, 11.899], [-6.538, -4.344, 11.944], [-2.448, 1.595, 12.253], [-11.524, -0.36, 13.254], [-4.538, -0.349, 13.396], [-0.697, -0.539, 13.575], [-7.62, -0.605, 13.581], [-5.825, 3.609, 14.137], [-8.22, -2.97, 14.159], [-7.882, 2.172, 14.545], [-10.254, -4.398, 14.542], [-11.66, -2.398, 14.647], [-6.25, -4.445, 14.674], [-4.668, -2.409, 14.696], [-3.938, 2.089, 14.75], [-9.591, 0.017, 14.818], [-2.618, -0.062, 14.912], [-12.982, 0.588, 15.073], [-6.018, 0.597, 15.135], [-6.739, -1.961, 16.024], [-4.42, 4.556, 16.09], [-9.615, -2.153, 16.307], [-7.294, 4.379, 16.391], [-10.206, -4.599, 17.091], [-7.89, 1.93, 17.09], [-3.012, 0.54, 17.368], [-10.0, 0.522, 17.338], [-6.734, -4.003, 17.434], [-4.416, 2.54, 17.491], [-11.645, -1.696, 17.644], [-4.712, -1.702, 17.633], [-5.953, 0.402, 17.684], [-12.912, 0.408, 17.63], [-8.086, -1.02, 18.001], [-5.752, 5.55, 18.03], [-8.754, -3.527, 18.848], [-6.44, 3.025, 18.874], [-2.387, 2.807, 19.133], [-9.356, 2.808, 19.089], [-3.004, 0.334, 19.939], [-9.974, 0.326, 19.905], [-5.14, -1.068, 20.17], [-12.096, -1.086, 20.21], [-8.724, -5.553, 20.338], [-6.399, 1.014, 20.352], [-4.404, 3.272, 20.523], [-6.725, -3.27, 20.482], [-8.084, -1.215, 20.554], [-5.74, 5.33, 20.568], [-10.177, -2.654, 20.868], [-7.873, 3.924, 20.849]]}, "structure_relaxed_in_r2scan": {"lattice_angstrom": [[-4.639, 6.561, 0.0], [-9.278, -6.561, 0.0], [-4.224, -2.224, 40.172]], "species": ["Pt", "Pt", "Pt", "Pt", "Ge", "Ge", "Ge", "Ge", "Pt", "Pt", "Pt", "Ge", "Pt", "Ge", "Ge", "Ge", "Pt", "Pt", "Pt", "Pt", "Cd", "Cd", "Cd", "Te", "Te", "Te", "Te", "Te", "Te", "Cd", "Cd", "Cd", "Cd", "Te", "Cd", "Cd", "Te", "Te", "Te", "Te", "Te", "Cd", "Cd", "Cd", "Te", "Te", "Te", "Cd", "Cd", "Cd", "Te", "Te", "Te", "Cd", "Cd", "Cd", "Te", "Te", "Te", "Cd", "Cd", "Cd", "Te", "Te", "Te", "Cd", "Cd", "Cd", "Te", "Te", "Te", "Cd", "Cd", "Cd", "Te", "Te", "Te", "Cd", "Cd", "Cd", "Cd", "Te", "Cd", "Te", "Cd", "Te", "Te", "Te", "Te", "Cd", "Cd", "Cd", "Pt", "Pt", "Pt", "Pt", "Ge", "Ge", "Pt", "Pt", "Ge", "Pt", "Ge", "Pt", "Ge", "Ge", "Ge", "Ge", "Pt", "Pt", "Pt", "Pt", "Ge", "Ge", "Pt", "Pt", "Ge", "Ge", "Ge", "Ge", "Pt", "Pt", "Ge", "Ge", "Pt", "Pt", "Pt", "Pt", "Ge", "Ge", "Pt", "Pt", "Ge", "Ge", "Ge", "Ge", "Pt", "Pt", "Ge", "Ge"], "cartesian_positions_angstrom": [[-4.18, 3.673, -18.563], [-6.482, -2.913, -18.562], [-7.039, 3.488, -18.3], [-9.351, -3.084, -18.234], [-0.767, 0.981, -17.485], [-7.7, 0.89, -17.413], [-4.103, 1.637, -17.052], [-11.001, 1.571, -17.115], [-2.849, -0.514, -17.2], [-9.778, -0.564, -17.072], [-12.86, -0.626, -16.843], [-11.379, -2.53, -16.743], [-5.76, -0.653, -16.83], [-4.35, -2.596, -16.693], [-7.826, -2.03, -16.328], [-5.652, 4.575, -16.296], [-8.384, -4.423, -15.921], [-6.18, 2.17, -15.94], [-2.098, 1.936, -15.662], [-9.117, 1.873, -15.506], [-4.751, -0.1, -14.309], [-9.448, -0.623, -14.273], [-13.62, -0.16, -14.202], [-6.68, -4.706, -13.848], [-7.137, 1.521, -13.553], [-2.26, 1.041, -13.23], [-4.502, 4.908, -11.706], [-4.7, -1.508, -11.679], [-9.348, -1.674, -11.667], [-6.975, 3.527, -11.557], [-6.945, -3.142, -11.458], [-2.317, 3.178, -11.405], [-4.619, 6.5, -9.351], [-6.962, 1.737, -9.302], [-4.673, 0.049, -9.309], [-9.26, 0.078, -9.373], [-11.619, 1.646, -9.268], [-2.29, 1.575, -9.1], [-4.659, -1.616, -6.979], [-4.634, 4.923, -6.967], [-9.259, -1.579, -7.018], [-11.568, -3.222, -6.899], [-6.968, -3.266, -6.947], [-6.977, 3.301, -6.941], [-2.32, 1.64, -4.639], [-6.959, -4.92, -4.639], [-6.959, 1.64, -4.639], [-9.278, 0.0, -4.639], [-4.639, 0.0, -4.639], [-4.639, 6.561, -4.639], [-9.278, -1.64, -2.32], [-4.639, -1.64, -2.32], [-4.639, 4.92, -2.32], [-6.959, 3.28, -2.32], [-2.32, 3.28, -2.32], [-6.959, -3.28, -2.32], [-6.959, 1.64, 0.0], [-2.32, 1.64, 0.0], [-6.959, -4.92, 0.0], [0.0, 0.0, 0.0], [-9.278, 0.0, 0.0], [-4.639, 0.0, 0.0], [-4.639, 4.92, 2.32], [-9.278, -1.64, 2.32], [-4.639, -1.64, 2.32], [-6.959, -3.28, 2.32], [-6.959, 3.28, 2.32], [-2.32, 3.28, 2.32], [-6.959, -4.92, 4.639], [-6.959, 1.64, 4.639], [-2.32, 1.64, 4.639], [-4.639, 0.0, 4.639], [0.0, 0.0, 4.639], [-9.278, 0.0, 4.639], [-4.635, -1.672, 6.882], [-4.618, 4.911, 6.947], [-9.344, -1.629, 6.965], [-11.621, -3.342, 7.039], [-7.004, -3.199, 6.895], [-6.934, 3.313, 6.936], [-9.319, 0.194, 9.134], [-7.043, -4.811, 9.205], [-4.633, -0.1, 9.212], [-6.885, 1.649, 9.252], [-4.629, 6.555, 9.261], [-2.345, 1.555, 9.44], [-4.888, -1.956, 11.323], [-4.102, 4.974, 11.516], [-9.491, -1.13, 11.669], [-7.574, 2.136, 11.928], [-6.575, -4.415, 11.999], [-2.461, 1.534, 12.297], [-11.583, -0.406, 13.238], [-4.586, -0.378, 13.368], [-0.642, -0.543, 13.603], [-7.655, -0.646, 13.591], [-5.85, 3.56, 14.119], [-8.251, -3.027, 14.137], [-7.925, 2.143, 14.572], [-10.294, -4.405, 14.6], [-11.681, -2.423, 14.621], [-6.298, -4.499, 14.775], [-4.688, -2.438, 14.676], [-3.975, 2.023, 14.757], [-9.64, -0.02, 14.809], [-2.63, -0.095, 14.874], [-13.002, 0.603, 15.129], [-6.061, 0.568, 15.157], [-6.746, -1.967, 16.0], [-4.436, 4.518, 16.067], [-9.592, -2.114, 16.31], [-7.294, 4.395, 16.361], [-10.191, -4.614, 17.107], [-7.876, 1.921, 17.096], [-3.01, 0.528, 17.364], [-10.013, 0.52, 17.374], [-6.716, -4.006, 17.414], [-4.402, 2.517, 17.473], [-11.65, -1.735, 17.603], [-4.709, -1.713, 17.615], [-5.935, 0.374, 17.687], [-12.904, 0.347, 17.667], [-8.078, -1.012, 18.0], [-5.749, 5.533, 18.009], [-8.717, -3.536, 18.819], [-6.408, 3.025, 18.855], [-2.342, 2.828, 19.122], [-9.318, 2.822, 19.085], [-2.958, 0.345, 19.926], [-9.924, 0.34, 19.916], [-5.1, -1.039, 20.157], [-12.053, -1.054, 20.203], [-8.657, -5.525, 20.345], [-6.345, 1.035, 20.363], [-4.35, 3.285, 20.502], [-6.676, -3.248, 20.464], [-8.024, -1.201, 20.529], [-5.679, 5.338, 20.526], [-10.123, -2.644, 20.837], [-7.826, 3.925, 20.824]]}}, {"contact_face": "(111)", "contact_strains_percent": [2.0, -5.2], "area_angstrom2": 91.3, "formula": "Cd38Ge32Pt36Te36", "electron_barrier_eV": 0.27, "hole_barrier_eV": 0.97, "interface_energy_J_per_m2": 0.86, "rough_electron_barriers_at_the_semiconductors_upper_and_lower_faces_from_the_field_in_its_middle_eV": [0.4, 0.14], "k_mesh": [4, 2, 1], "largest_force_eV_per_angstrom": 0.088, "relaxation_settled": true, "thickest_mixed_layer_angstrom": 0.0, "contact_atoms": 68, "contact_atoms_over_3.6_angstrom_from_the_semiconductors": 43, "structure_from_the_learned_potential": {"lattice_angstrom": [[4.639, 6.561, 0.0], [-9.278, 6.561, 0.0], [-0.262, 3.844, 40.575]], "species": ["Pt", "Pt", "Pt", "Pt", "Ge", "Ge", "Pt", "Ge", "Pt", "Ge", "Ge", "Ge", "Pt", "Pt", "Ge", "Ge", "Pt", "Pt", "Pt", "Pt", "Cd", "Cd", "Cd", "Cd", "Te", "Te", "Te", "Te", "Te", "Cd", "Te", "Cd", "Cd", "Te", "Te", "Te", "Cd", "Cd", "Cd", "Te", "Te", "Te", "Cd", "Cd", "Cd", "Te", "Te", "Te", "Cd", "Cd", "Cd", "Te", "Te", "Te", "Cd", "Cd", "Cd", "Te", "Te", "Te", "Cd", "Cd", "Cd", "Te", "Te", "Te", "Cd", "Cd", "Cd", "Te", "Te", "Te", "Cd", "Cd", "Cd", "Te", "Cd", "Te", "Cd", "Te", "Cd", "Cd", "Te", "Cd", "Cd", "Te", "Te", "Te", "Te", "Cd", "Te", "Cd", "Cd", "Cd", "Pt", "Pt", "Pt", "Pt", "Ge", "Ge", "Pt", "Pt", "Ge", "Ge", "Ge", "Ge", "Pt", "Pt", "Ge", "Ge", "Pt", "Pt", "Pt", "Pt", "Ge", "Ge", "Pt", "Pt", "Ge", "Ge", "Ge", "Ge", "Pt", "Pt", "Ge", "Ge", "Pt", "Pt", "Pt", "Pt", "Ge", "Ge", "Pt", "Pt", "Ge", "Ge", "Ge", "Ge", "Pt", "Pt", "Ge", "Ge"], "cartesian_positions_angstrom": [[0.752, 9.078, -16.528], [-6.188, 9.063, -16.474], [-5.079, 5.198, -16.248], [1.875, 5.163, -16.187], [-0.705, 4.956, -15.325], [-3.016, 11.499, -15.299], [4.156, 6.408, -15.122], [1.111, 1.742, -14.943], [-2.816, 6.458, -15.037], [-1.159, 8.367, -14.895], [-5.309, 7.252, -14.668], [1.714, 7.222, -14.661], [-1.557, 2.652, -14.665], [-3.836, 9.203, -14.627], [-3.56, 4.131, -14.5], [-5.84, 10.725, -14.205], [1.017, 3.832, -13.775], [-1.288, 10.519, -13.736], [-0.274, 6.552, -13.492], [-7.264, 6.572, -13.422], [-2.751, 6.408, -12.246], [-2.044, 2.851, -11.951], [-3.142, 9.563, -11.917], [-7.184, 8.818, -11.871], [-4.472, 12.071, -11.734], [0.035, 4.886, -11.397], [-4.624, 4.453, -11.395], [-2.443, 8.129, -9.486], [-2.214, 1.684, -9.33], [-4.749, 6.393, -9.21], [-6.855, 8.262, -9.169], [-9.18, 6.61, -9.144], [0.078, 6.736, -9.205], [-4.674, 4.809, -6.9], [-4.598, 11.462, -6.931], [-0.027, 4.978, -6.972], [-2.361, 9.731, -7.027], [-6.972, 9.95, -6.864], [-2.296, 3.27, -6.967], [-2.32, 8.201, -4.639], [-6.959, 8.201, -4.639], [-2.32, 1.64, -4.639], [-4.639, 6.561, -4.639], [-9.278, 6.561, -4.639], [0.0, 6.561, -4.639], [-4.639, 4.92, -2.32], [-4.639, 11.481, -2.32], [0.0, 4.92, -2.32], [-2.32, 9.841, -2.32], [-6.959, 9.841, -2.32], [-2.32, 3.28, -2.32], [-2.32, 8.201, 0.0], [-6.959, 8.201, 0.0], [-2.32, 1.64, 0.0], [-4.639, 6.561, 0.0], [-9.278, 6.561, 0.0], [0.0, 6.561, 0.0], [-4.639, 4.92, 2.32], [-4.639, 11.481, 2.32], [0.0, 4.92, 2.32], [-2.32, 9.841, 2.32], [-6.959, 9.841, 2.32], [-2.32, 3.28, 2.32], [-2.32, 8.201, 4.639], [-6.959, 8.201, 4.639], [-2.32, 1.64, 4.639], [-4.639, 6.561, 4.639], [-9.278, 6.561, 4.639], [0.0, 6.561, 4.639], [-4.594, 4.946, 6.977], [-4.633, 11.5, 7.013], [0.001, 4.942, 6.957], [-2.293, 9.88, 6.936], [-6.949, 9.875, 6.922], [-2.295, 3.296, 6.92], [-6.971, 8.089, 9.122], [-0.027, 6.644, 9.235], [2.353, 8.161, 9.197], [-4.546, 6.643, 9.265], [-2.278, 8.358, 9.344], [-4.657, 13.024, 9.449], [-2.359, 3.371, 11.358], [0.149, 4.783, 11.428], [-6.735, 9.633, 11.447], [-2.142, 10.107, 11.643], [-4.476, 5.166, 11.685], [-4.676, 11.491, 11.882], [-6.863, 7.636, 13.476], [-1.908, 8.251, 13.809], [0.114, 6.221, 13.882], [-2.39, 2.019, 13.863], [0.243, 3.034, 14.199], [3.299, 5.797, 14.354], [-4.214, 6.405, 14.362], [0.007, 8.666, 15.714], [-6.973, 8.769, 15.887], [1.136, 4.891, 16.041], [-5.814, 4.889, 16.134], [-3.595, 11.119, 16.554], [-1.287, 4.632, 16.646], [-3.318, 6.086, 17.0], [3.652, 6.038, 17.065], [-1.891, 8.092, 17.136], [0.386, 1.493, 17.144], [-5.949, 6.987, 17.256], [1.028, 6.962, 17.276], [-2.103, 2.337, 17.423], [-4.366, 8.892, 17.422], [-4.173, 3.779, 17.592], [-6.464, 10.336, 17.691], [0.171, 3.592, 18.541], [-2.118, 10.147, 18.576], [-7.911, 6.236, 18.768], [-0.964, 6.244, 18.774], [-3.49, 5.996, 19.554], [3.454, 5.989, 19.586], [-5.543, 7.488, 19.852], [1.391, 7.494, 19.87], [-1.771, 2.896, 19.943], [-4.078, 9.461, 19.954], [-1.204, 8.314, 20.111], [1.091, 1.74, 20.099], [-6.663, 10.214, 20.235], [-4.322, 3.682, 20.205], [0.583, 5.19, 20.501], [-6.377, 5.195, 20.529], [-1.971, 4.965, 21.318], [-4.291, 11.535, 21.319], [-3.136, 7.632, 21.57], [-0.832, 1.071, 21.583], [-5.726, 7.396, 22.391], [1.251, 7.399, 22.42], [-7.771, 8.917, 22.705], [-0.804, 8.938, 22.695], [-3.885, 4.266, 22.809], [-6.232, 10.847, 22.795], [-3.374, 9.703, 22.946], [-1.068, 3.127, 22.97], [0.426, 5.092, 23.043], [-6.571, 5.113, 23.106], [-1.623, 6.596, 23.349], [-8.608, 6.601, 23.379]]}, "structure_relaxed_in_r2scan": {"lattice_angstrom": [[4.639, 6.561, 0.0], [-9.278, 6.561, 0.0], [-0.229, 3.777, 40.544]], "species": ["Pt", "Pt", "Pt", "Pt", "Ge", "Ge", "Pt", "Ge", "Pt", "Ge", "Ge", "Ge", "Pt", "Pt", "Ge", "Ge", "Pt", "Pt", "Pt", "Pt", "Cd", "Cd", "Cd", "Cd", "Te", "Te", "Te", "Te", "Te", "Cd", "Te", "Cd", "Cd", "Te", "Te", "Te", "Cd", "Cd", "Cd", "Te", "Te", "Te", "Cd", "Cd", "Cd", "Te", "Te", "Te", "Cd", "Cd", "Cd", "Te", "Te", "Te", "Cd", "Cd", "Cd", "Te", "Te", "Te", "Cd", "Cd", "Cd", "Te", "Te", "Te", "Cd", "Cd", "Cd", "Te", "Te", "Te", "Cd", "Cd", "Cd", "Te", "Cd", "Te", "Cd", "Te", "Cd", "Cd", "Te", "Cd", "Cd", "Te", "Te", "Te", "Te", "Cd", "Te", "Cd", "Cd", "Cd", "Pt", "Pt", "Pt", "Pt", "Ge", "Ge", "Pt", "Pt", "Ge", "Ge", "Ge", "Ge", "Pt", "Pt", "Ge", "Ge", "Pt", "Pt", "Pt", "Pt", "Ge", "Ge", "Pt", "Pt", "Ge", "Ge", "Ge", "Ge", "Pt", "Pt", "Ge", "Ge", "Pt", "Pt", "Pt", "Pt", "Ge", "Ge", "Pt", "Pt", "Ge", "Ge", "Ge", "Ge", "Pt", "Pt", "Ge", "Ge"], "cartesian_positions_angstrom": [[0.712, 9.095, -16.5], [-6.202, 9.063, -16.448], [-5.091, 5.218, -16.208], [1.923, 5.179, -16.185], [-0.687, 4.94, -15.316], [-2.991, 11.464, -15.308], [4.204, 6.38, -15.093], [1.112, 1.755, -14.909], [-2.772, 6.428, -15.071], [-1.126, 8.331, -14.832], [-5.288, 7.234, -14.616], [1.784, 7.177, -14.536], [-1.502, 2.597, -14.681], [-3.808, 9.148, -14.626], [-3.509, 4.104, -14.495], [-5.829, 10.666, -14.254], [1.022, 3.868, -13.784], [-1.27, 10.516, -13.74], [-0.233, 6.527, -13.437], [-7.255, 6.58, -13.399], [-2.742, 6.318, -12.304], [-2.099, 2.812, -11.989], [-3.144, 9.624, -11.945], [-7.213, 8.822, -11.875], [-4.501, 12.14, -11.729], [0.005, 4.801, -11.376], [-4.663, 4.415, -11.356], [-2.476, 8.152, -9.492], [-2.24, 1.682, -9.319], [-4.778, 6.404, -9.24], [-6.868, 8.289, -9.157], [-9.185, 6.636, -9.139], [0.046, 6.747, -9.264], [-4.68, 4.828, -6.906], [-4.602, 11.471, -6.924], [-0.042, 4.999, -6.988], [-2.362, 9.734, -7.045], [-6.988, 9.967, -6.867], [-2.307, 3.277, -6.982], [-2.32, 8.201, -4.639], [-6.959, 8.201, -4.639], [-2.32, 1.64, -4.639], [-4.639, 6.561, -4.639], [-9.278, 6.561, -4.639], [0.0, 6.561, -4.639], [-4.639, 4.92, -2.32], [-4.639, 11.481, -2.32], [0.0, 4.92, -2.32], [-2.32, 9.841, -2.32], [-6.959, 9.841, -2.32], [-2.32, 3.28, -2.32], [-2.32, 8.201, 0.0], [-6.959, 8.201, 0.0], [-2.32, 1.64, 0.0], [-4.639, 6.561, 0.0], [-9.278, 6.561, 0.0], [0.0, 6.561, 0.0], [-4.639, 4.92, 2.32], [-4.639, 11.481, 2.32], [0.0, 4.92, 2.32], [-2.32, 9.841, 2.32], [-6.959, 9.841, 2.32], [-2.32, 3.28, 2.32], [-2.32, 8.201, 4.639], [-6.959, 8.201, 4.639], [-2.32, 1.64, 4.639], [-4.639, 6.561, 4.639], [-9.278, 6.561, 4.639], [0.0, 6.561, 4.639], [-4.597, 4.949, 6.968], [-4.632, 11.496, 7.001], [0.003, 4.945, 6.956], [-2.294, 9.874, 6.948], [-6.95, 9.869, 6.938], [-2.298, 3.296, 6.931], [-6.976, 8.108, 9.151], [-0.03, 6.635, 9.253], [2.351, 8.158, 9.194], [-4.555, 6.652, 9.261], [-2.277, 8.357, 9.341], [-4.658, 13.021, 9.447], [-2.367, 3.372, 11.356], [0.15, 4.784, 11.443], [-6.741, 9.62, 11.505], [-2.134, 10.123, 11.637], [-4.467, 5.175, 11.659], [-4.679, 11.498, 11.866], [-6.797, 7.619, 13.528], [-1.913, 8.264, 13.771], [0.102, 6.25, 13.921], [-2.423, 2.026, 13.855], [0.189, 3.047, 14.257], [3.344, 5.792, 14.389], [-4.202, 6.434, 14.397], [-0.032, 8.705, 15.702], [-7.019, 8.822, 15.884], [1.118, 4.91, 16.054], [-5.826, 4.892, 16.171], [-3.633, 11.135, 16.485], [-1.318, 4.661, 16.646], [-3.334, 6.123, 17.035], [3.645, 6.069, 17.077], [-1.931, 8.122, 17.111], [0.356, 1.511, 17.15], [-5.977, 7.02, 17.235], [0.984, 6.991, 17.258], [-2.15, 2.352, 17.441], [-4.405, 8.919, 17.42], [-4.174, 3.81, 17.629], [-6.489, 10.376, 17.701], [0.147, 3.608, 18.535], [-2.162, 10.173, 18.563], [-7.914, 6.257, 18.784], [-0.938, 6.259, 18.786], [-3.506, 5.974, 19.562], [3.448, 5.98, 19.581], [-5.549, 7.488, 19.845], [1.403, 7.515, 19.884], [-1.758, 2.886, 19.95], [-4.093, 9.453, 19.947], [-1.236, 8.32, 20.084], [1.073, 1.747, 20.099], [-6.669, 10.192, 20.223], [-4.358, 3.655, 20.205], [0.599, 5.194, 20.492], [-6.383, 5.199, 20.527], [-1.958, 4.952, 21.296], [-4.297, 11.522, 21.316], [-3.1, 7.612, 21.565], [-0.821, 1.044, 21.604], [-5.69, 7.347, 22.377], [1.274, 7.362, 22.418], [-7.714, 8.874, 22.669], [-0.747, 8.904, 22.691], [-3.849, 4.232, 22.806], [-6.19, 10.789, 22.789], [-3.358, 9.659, 22.936], [-1.023, 3.106, 22.959], [0.477, 5.045, 23.023], [-6.552, 5.058, 23.092], [-1.608, 6.564, 23.329], [-8.572, 6.568, 23.367]]}}], "notes_on_the_results": {"notes": ["the search could add or remove atoms at the chemical potentials given, as if from a reservoir, and the interface energy includes what that gained; had the two crystals been their only source, with pure elements left over, the same cells would give 0.91 J/m², or less if those elements reacted in turn", "the calculated gap is 0.2 to 0.4 eV narrower than the measured one"]}, "run_times": ["structure search with the learned potential PET-MAD, 3 runs (140 to 150 atoms): 951 to 1,061 s each on 16 vCPUs (AMD EPYC).", "r²SCAN relaxation in our DFT code, 3 runs (140 to 150 atoms): 315 to 421 s each on 16 vCPUs (AMD EPYC, Intel Xeon).", "r²SCAN single point in our DFT code (150 atoms): 675 s on 60 vCPUs (Intel Xeon).", "r²SCAN single point in our DFT code (140 atoms): 314 s on 16 vCPUs (Intel Xeon).", "r²SCAN single point in our DFT code (142 atoms): 200 s on 60 vCPUs (Intel Xeon)."]}